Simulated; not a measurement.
{"formula": "Mg6PtSn2", "space_group": "Immm", "property": "relaxed structure and formation energy", "method": {"name": "r²SCAN", "program": "dft", "known_error": "On alloys and other crystals with few anions or none in our tests, it missed measured formation enthalpies by 0.05 eV per atom and volumes by 1.5% on average. Its competing phases and elements may have used any of our builds. Put on one zero, their energies agreed within 0.13 meV per atom in nine of ten, but about one magnetic run in fifty ended in another state."}, "notes": ["A learned potential took the relaxation's first steps, and DFT finished it. No distortion of lower symmetry was looked for, except any that an order of spins or orbitals brings, so the crystal may be unstable against one.", "The values with spin–orbit coupling rest on a further run, with no atom moved. All the others leave it out.", "The hull is built from a list of measured and predicted phases of these elements, in the same method. Most of those were relaxed by a learned potential and then loosely by DFT, which in a few left the potential's cell as it was.", "In our tests the cohesive energies of 22 transition metals missed by 0.4 eV per atom on average, and a compound carries its elements' errors in proportion.", "The states at the Fermi level are averaged over about 0.1 eV.", "A label such as Mg1 counts that element's sites, in the structure's order.", "The formation energy is relative to hcp Mg, fcc Pt and grey Sn.", "Our list of phases has no other structure of this formula, so none was compared.", "r²SCAN puts grey tin, the reference for Sn, about 0.1 eV per atom too far below white tin, the metal (against the real difference in Mehl et al., arXiv:2010.07168). So a metal's formation energy can be about 0.1 eV too high for each Sn atom, as our fit to measured intermetallics also finds, with a wide scatter. That changes its energy above the hull only where elemental Sn is a competing phase."], "values": {"formation_energy_eV_per_atom": -0.348, "energy_above_hull_meV_per_atom": 72, "cohesive_energy_eV_per_atom": 2.84, "band_gap_eV": 0.0, "states_at_fermi_level_per_eV_per_atom": 0.42, "unenhanced_sommerfeld_coefficient_mJ_per_K2_per_mol_of_atoms": 0.98, "density_g_per_cm3": 4.45, "volume_Å3_per_atom": 24.0, "magnetic_order": "none", "formation_energy_with_spin_orbit_eV_per_atom": -0.344, "band_gap_with_spin_orbit_eV": 0.0, "states_at_fermi_level_with_spin_orbit_per_eV_per_atom": 0.4, "dimensions_of_bonding": 3, "is_polar": false, "nearest_neighbours_Å": {"Mg–Pt": 2.67, "Mg–Sn": 2.92}, "neighbours": {"Mg1": "2 Pt at 2.76 Å, 5 Mg (1 at 2.93 and 4 at 3.17 Å) and 2 Sn at 2.98 Å", "Mg2": "1 Pt at 2.67 Å, 3 Sn (2 at 2.92 and 1 at 2.95 Å) and 6 Mg at 3.17 to 3.54 Å", "Pt": "8 Mg (4 at 2.67 and 4 at 2.76 Å) [cube]", "Sn": "8 Mg (4 at 2.92, 2 at 2.95 and 2 at 2.98 Å) [cube]"}, "lowest_mixture_of_other_formulas": [{"formula": "Mg2Sn", "space_group": "Fm-3m", "share_of_atoms": 0.667, "formation_energy_eV_per_atom": -0.26, "structure_is_from": "the Materials Project"}, {"formula": "Mg2Pt", "space_group": "I4/mcm", "share_of_atoms": 0.333, "formation_energy_eV_per_atom": -0.739, "structure_is_from": "the Materials Project"}], "energy_above_that_mixture_meV_per_atom": 72}, "structure": {"cell": {"a": 4.678, "b": 6.686, "c": 13.815}, "sites": [["Mg", "4g", 0, 0.219, 0], ["Mg", "8l", 0, 0.2592, 0.346], ["Pt", "2b", 0, 0.5, 0.5], ["Sn", "4j", 0.5, 0, 0.333]], "relaxed_in": "r²SCAN", "before_relaxation": {"source": "a calculated one from the Alexandria database", "space_group": "Immm", "cell": {"a": 4.683, "b": 6.747, "c": 13.964}, "sites": [["Mg", "4g", 0, 0.2194, 0], ["Mg", "8l", 0, 0.262, 0.3459], ["Pt", "2b", 0, 0.5, 0.5], ["Sn", "4j", 0.5, 0, 0.3332]]}}, "notes_on_the_results": {"notes": ["No moments survive from a start with parallel spins."]}, "run_times": {"relaxation_and_ground_state": ["The learned potential PET-MAD, first guess at the structure, which DFT may not use (9 atoms): 15 s on 4 vCPUs (AMD EPYC).", "r²SCAN single point, 4 runs (9 atoms): from 11 s (160 k-points, light settings) to 27 s (48 k-points, spin-polarised) on 4 vCPUs (AMD EPYC), summing to 74 s.", "r²SCAN relaxation, 2 runs (9 atoms): 12 s (200 k-points, 8 steps) and 15 s (432 k-points, 6 steps) on 16 vCPUs (AMD EPYC).", "r²SCAN single point with band energies (9 atoms, 192 k-points, bands at 175 k-points): 9 s on 16 vCPUs (AMD EPYC).", "r²SCAN single point with density of states (9 atoms, 135 k-points, 1,080-point k-mesh for the density of states): 10 s on 16 vCPUs (AMD EPYC).", "r²SCAN+SOC single point with density of states (9 atoms, 135 k-points, 1,080-point k-mesh for the density of states): 26 s on 16 vCPUs (AMD EPYC).", "Together these used 25 vCPU-minutes."]}}